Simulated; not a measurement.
{"formula": "Na3LaMn3O3(AsO4)3", "space_group": "P6_3/m", "property": "effective masses", "method": {"name": "r²SCAN+U without spin–orbit coupling or phonons, as the bare bands' conductivity masses, averaged over each edge's carriers at 300 K", "program": "The DFT code and BoltzTraP2 26.3.1"}, "notes": ["A carrier's mass is the harmonic mean over directions.", "The distance to the next band is the least at one k-point, among the states within 0.1 eV of the edge.", "A density-of-states mass is that of one band with both spins which would hold as many carriers.", "The moments are held in their order, which a real crystal may have lost at 300 K. Another order, even of nearly the same energy, can halve or double a heavy mass.", "These masses can depend strongly on the U, and with the same U two codes differed by a quarter in one of our tests. Real carriers in such a crystal may hop as small polarons, which are left out.", "The remaining notes are on the crystal's structure and ground state.", "In our tests on oxides, the gap in r²SCAN with a U missed measured ones by 0.5 eV on average, and was about as often too wide as too narrow.", "r²SCAN+U can choose the wrong magnetic order, or give one to a crystal that really has none."], "caution": "Some of these results are doubtful; see the notes after them.", "structure": {"cell": {"a": 11.192, "c": 6.071}, "sites": [["Na", "6h", 0.0981, 0.2591, 0.25], ["La", "2c", "1/3", "2/3", 0.25], ["Mn", "6g", 0.5, 0, 0], ["As", "6h", 0.395, 0.2137, 0.25], ["O", "6h", 0.0846, 0.611, 0.25], ["O", "6h", 0.2257, 0.1506, 0.25], ["O", "6h", 0.4192, 0.0764, 0.25], ["O", "12i", 0.1678, 0.4767, 0.5215]], "relaxed_in": "r²SCAN+U (U = 1.7 eV on Mn)", "starting_structure": "a measured one from the Crystallography Open Database"}, "values": {"electron_mass_mₑ": 3.4, "electron_masses_by_direction_mₑ": {"in the ab plane": 5.8, "along c": 1.9}, "electron_density_of_states_mass_mₑ": 4.2, "effective_density_of_conduction_states_at_300_K_per_cm3": 2.2e+20, "conduction_bottom_at": "H", "distance_to_the_next_conduction_band_of_its_spin_eV": 0.0, "distance_to_the_conduction_bottom_of_the_other_spin_eV": 1.41, "hole_mass_mₑ": 5.0, "hole_masses_by_direction_mₑ": {"in the ab plane": 24, "along c": 1.9}, "hole_density_of_states_mass_mₑ": 4.2, "effective_density_of_valence_states_at_300_K_per_cm3": 2.2e+20, "valence_top_at": "K", "distance_to_the_next_valence_band_of_its_spin_eV": 0.0, "distance_to_the_valence_top_of_the_other_spin_eV": 1.43}, "ground_state": {"method": "r²SCAN+U", "program": "dft", "energy_above_hull_meV_per_atom": 0, "magnetic_order": "ferromagnetic"}, "notes_on_the_results": {"notes": ["Two bands of one spin meet at the conduction bottom, to within 5 meV.", "The gap of these bands, 1.61 eV, is well under HSE06's, 3.12, but HSE06 can overstate the gaps of such compounds, so either may be the nearer."], "on_the_method": {"known_error": "We have no test on magnets or on bands as narrow as its electrons' and holes', whose masses depend strongly on the functional and the U, and whose real carriers often hop as small polarons."}}, "run_times": {"this_property": ["r²SCAN+U single point with band energies, 7 runs (50 atoms, 96 k-points, spin-polarised): from 44 s (bands at 16 k-points) to 4.1 min (bands at 160 k-points) on 16 vCPUs (AMD EPYC), summing to 20 min.", "BoltzTraP2, band interpolation and Boltzmann transport (50 atoms, 12 bands, 176 irreducible k-points): 4 s on 4 vCPUs (AMD EPYC).", "Together these used 5.2 vCPU-hours."]}}